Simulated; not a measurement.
{"material": "Pm-3m Cu₃Au(111) on P6₃/mmc Zn(0001)", "family": "joints between two conductors", "design": {"substrate": "Zn", "film": "Cu3Au", "fit": 1}, "method": "One abrupt interface between two stoichiometric slabs in vacuum, at 0 K, with the film strained to the substrate. Indices are on the axes of each space group's standard setting. Each crystal was relaxed beforehand in r²SCAN+rVV10 in VASP. The learned potential PET-MAD ranked its faces and endings, and with D3 chose the arrangement, and but for magnetic metals and some other magnets set the film's thinning and inner displacements and each slab's far face, which DFT holds as they are. r²SCAN+rVV10 in our DFT code (PAW, 480 eV, dipole correction) relaxed up to 6 Å on each side of the interface, and the same atoms of each slab alone, for up to three pairs of endings. The values are those of the pair with the highest work of separation less the cost of its two cuts, which is the potential's less what the bare slabs gain in DFT.", "check_against_measurements": {"summary": "The works were compared with published values for 30 pairs. The 6 pairs of solid elements, whose values rest on estimated surface energies, were 0.27 J/m² off (root mean square), but the 24 of a metal on a carbide, nitride or boride, mostly measured as liquid drops and then raised by 28% (the median by which the solid metals' calculated surface energies exceed their liquids' measured surface tensions), were 1.3 J/m² too high on average, and their differences hardly beat predicting none (1.15 against 1.26 J/m²). The work functions of 41 faces, nearly all of elements, were 0.31 eV off, and 0.11 eV too low on average. Works between other compounds, and the distance, are unchecked. About a fifth of the library was added after this comparison: most of its magnets, ordered alloys and semimetals, every crystal of over 24 atoms, and those with Pr, Nd or a noble gas.", "properties": {"work of separation": {"bar": "missed, with an error in a change of 1.18 J/m², against a bar of 0.45 and 1.44 for predicting no change", "least_change_taken_as_resolved": "1.45 J/m²"}, "contact potential": {"bar": "missed, with an error in a change of 0.41 eV, against a bar of 0.30 and 0.82 for predicting no change", "least_change_taken_as_resolved": "0.45 eV"}}}, "warnings": ["Nothing tests how far the two crystals would react in time, or whether this interface could be grown. Other faces, endings or oxygen contents can give very different values."], "substrate": {"formula": "Zn", "space_group": "P6_3/mmc", "lattice_lengths_A": [2.628, 2.628, 4.727], "face": "(0001)", "cells_in_the_ending": 1, "outer_planes_before_relaxing": "Zn, Zn at 2.4 Å", "bare_work_function_eV": 4.21}, "film": {"formula": "Cu3Au", "space_group": "Pm-3m", "lattice_lengths_A": [3.726, 3.726, 3.726], "face": "(111)", "cells_in_the_ending": 1, "outer_planes_before_relaxing": "Cu₃Au, Cu₃Au at 2.2 Å", "on_the_relaxed_bare_face": "each element's outermost atom lies at a depth of 0.0 Å for Au and 0.1 Å for Cu", "note": "The lattice lengths are the unstrained crystal's, and the bare levels the strained film's.", "bare_work_function_eV": 5.01}, "fit": "1 cell of Cu₃Au(111) on 4 of Zn(0001), with [01-1] along [11-20], in 23.9 Å² and 44 atoms; the film is strained by −0.3% and −0.3% in the plane and +0.2% along its normal", "values": {"work_of_separation_J_per_m2": 2.44, "shortest_distance_across_A": 2.6, "contact_potential_eV": 0.8}, "standard_errors": {}, "definitions": {"work_of_separation_J_per_m2": "The energy to part the interface into two relaxed slabs, with the film still strained.", "shortest_distance_across_A": "The shortest distance between an atom of the substrate and one of the film.", "contact_potential_eV": "The film's work function less the substrate's, on the bare faces that join."}, "search": ["the learned potential PET-MAD, with D3's dispersion, relaxed 32 placings, and has a work of separation of 2.79 J/m² for this one", "Zn ends, before relaxing and in one cell of its face, in Zn, Zn at 2.4 Å", "Cu₃Au ends, before relaxing and in one cell of its face, in Cu₃Au, Cu₃Au at 2.2 Å"], "other_endings": [], "bonding": "shortest distance across 2.60 Å (Cu–Zn, the film's atom first); contacts within 1.17 times their covalent radii and 0.7 Å of both atoms' shortest: Cu–Zn 37.6 per nm² at 2.60–2.61 Å, Au–Zn 12.5 per nm² at 2.67 Å", "structure": {"cell_A": [[5.256, 0.0, 0.0], [-2.628, 4.551, 0.0], [0.0, 0.0, 35.84]], "symbols": "Zn Zn Zn Zn Zn Zn Zn Zn Zn Zn Zn Zn Zn Zn Zn Zn Zn Zn Zn Zn Cu Cu Cu Au Cu Cu Cu Au Cu Cu Cu Au Cu Cu Cu Au Cu Cu Cu Au Cu Cu Cu Au", "substrate_atoms": 20, "positions_from_the_learned_potential_A": [[1.31, 0.76, 6.92], [-0.0, 1.52, 9.3], [1.31, 0.76, 11.6], [0.0, 1.52, 13.83], [1.3, 0.75, 16.03], [-0.01, 3.03, 6.92], [-1.32, 3.79, 9.3], [0.0, 3.03, 11.6], [-1.3, 3.79, 13.83], [0.0, 3.03, 16.1], [3.93, 0.76, 6.92], [2.62, 1.52, 9.3], [3.94, 0.76, 11.6], [2.63, 1.51, 13.84], [3.97, 0.74, 16.03], [2.62, 3.03, 6.92], [1.31, 3.79, 9.3], [2.63, 3.03, 11.6], [1.31, 3.78, 13.83], [2.63, 3.06, 16.03], [2.63, 0.04, 28.8], [3.9, 2.25, 28.8], [1.36, 2.25, 28.8], [-2.63, 4.55, 28.92], [2.63, 3.04, 26.71], [1.3, 0.75, 26.71], [3.96, 0.75, 26.71], [0.0, 3.03, 26.69], [0.0, 1.51, 24.57], [1.32, 3.79, 24.57], [-1.32, 3.79, 24.57], [2.63, 1.51, 24.57], [2.63, 0.0, 22.43], [3.94, 2.27, 22.43], [1.32, 2.27, 22.43], [-2.63, 4.55, 22.43], [2.63, 3.03, 20.29], [1.31, 0.75, 20.29], [3.95, 0.76, 20.29], [0.0, 3.03, 20.29], [0.0, 1.49, 18.13], [1.34, 3.81, 18.13], [-1.34, 3.81, 18.13], [2.63, 1.52, 18.17]], "relaxed_positions_A": [[1.31, 0.76, 6.92], [-0.0, 1.52, 9.3], [1.31, 0.76, 11.6], [-0.0, 1.52, 13.91], [1.3, 0.74, 16.18], [-0.01, 3.03, 6.92], [-1.32, 3.79, 9.3], [0.0, 3.03, 11.6], [-1.31, 3.79, 13.91], [0.01, 3.03, 16.24], [3.93, 0.76, 6.92], [2.62, 1.52, 9.3], [3.94, 0.76, 11.6], [2.63, 1.52, 13.92], [3.97, 0.74, 16.18], [2.62, 3.03, 6.92], [1.31, 3.79, 9.3], [2.63, 3.03, 11.6], [1.31, 3.79, 13.91], [2.63, 3.06, 16.18], [2.61, 0.06, 29.01], [3.88, 2.26, 29.02], [1.34, 2.26, 29.02], [-2.64, 4.56, 29.13], [2.61, 3.05, 26.93], [1.29, 0.76, 26.93], [3.94, 0.76, 26.93], [-0.01, 3.04, 26.91], [-0.01, 1.52, 24.78], [1.3, 3.8, 24.78], [-1.33, 3.8, 24.78], [2.62, 1.52, 24.79], [2.62, 0.0, 22.64], [3.94, 2.28, 22.64], [1.3, 2.28, 22.64], [-2.63, 4.55, 22.64], [2.63, 3.04, 20.49], [1.31, 0.75, 20.49], [3.95, 0.75, 20.48], [-0.0, 3.03, 20.48], [0.0, 1.49, 18.33], [1.34, 3.8, 18.33], [-1.33, 3.8, 18.33], [2.63, 1.52, 18.36]], "largest_force_eV_per_A": 0.018}, "run_times": ["structure search with the learned potential PET-MAD and D3 (44 atoms): 81 s on 16 vCPUs (Intel Xeon).", "r²SCAN+rVV10 relaxation of a slab in our DFT code, 3 runs (20 to 44 atoms): 27 to 148 s each on 16 vCPUs (AMD EPYC, Intel Xeon).", "r²SCAN+rVV10 single point of a slab in our DFT code, 3 runs (20 to 44 atoms): 26 to 89 s each on 16 vCPUs (AMD EPYC)."]}